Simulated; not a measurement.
{"formula": "NiRuF5", "space_group": "C2/c", "property": "band gap and magnetic moments under pressure", "method": {"name": "r²SCAN+U (U = 2.4 eV on Ni), from cells of slightly less and more volume with the shape and atoms relaxed, at 0 K", "program": "dft", "known_error": "In our tests of r²SCAN on nine mostly stiff crystals without moments, the gap's dE/d ln V was on average 1.0 eV from the measured one and its dE/dP 7 meV per GPa, though a soft crystal's error per GPa can be many times that, and those tests say nothing of a magnet's slopes."}, "notes": ["The remaining notes are on the crystal's structure and ground state.", "r²SCAN+U can choose the wrong magnetic order, or give one to a crystal that really has none."], "caution": "Some of these results are doubtful; see the notes after them.", "structure": {"cell": {"a": 7.83, "b": 6.932, "c": 7.922, "beta": 116.93}, "sites": [["Ni", "4e", 0, 0.0954, 0.25], ["Ru", "4c", 0.25, 0.25, 0], ["F", "4e", 0, 0.7916, 0.25], ["F", "8f", 0.1097, 0.2862, 0.15], ["F", "8f", 0.2105, 0.0317, 0.4992]], "relaxed_in": "r²SCAN+U (U = 2.4 eV on Ni)", "starting_structure": "a calculated one from the Alexandria database"}, "values": {"gap_slope_with_pressure_meV_per_GPa": -17.9, "gap_slope_with_log_volume_eV": 0.3, "least_direct_gap_slope_with_log_volume_eV": 0.29, "log_moment_slope_with_log_volume": 0.0, "hydrostatic_bulk_modulus_GPa": 17.0}, "ground_state": {"method": "r²SCAN+U", "program": "dft", "energy_above_hull_meV_per_atom": 172, "band_gap_eV": 0.75, "magnetic_order": "antiferromagnetic", "kind_of_order_is_decided_in_this_method": false}, "notes_on_the_results": {"notes": ["With 2% less and more volume (steps of 0.02 in ln V), and the shape and atoms relaxed, in the same magnetic order, the pressure changes by +0.35 and −0.33 GPa, which is a bulk modulus of 17.0 GPa. Each 1% of volume changes a by 0.05%, b by 1.00% and c by −0.03%, and the angles too.", "The r²SCAN+U gap changes by −6 meV when squeezed and by +6 meV when stretched, so dE/d ln V is 0.30 eV and dE/dP is −17.9 meV per GPa.", "The gap stays direct, so the least direct gap has nearly the same slope.", "The integral of the spin density's size, which is 0.43 μB per atom, changes by 0.00% when squeezed and by 0.00% when stretched, so d ln m/d ln V is 0.00.", "A small strain leads to a lower energy, so the structure may be unstable, and these results are for it with its symmetry kept.", "A slope of under 1 eV in the volume is within the method's error, so even its sign is unsure.", "The remaining notes are on the crystal's structure and ground state.", "The magnetic order is undecided, since the lowest states are too close to rank with confidence.", "The crystal has moments on Ru, which has no U, and in our tests on such compounds the gap in r²SCAN+U was typically a third of HSE06's.", "The ground state leaves out spin–orbit coupling, which is strong on Ru, and can change or remove the moments, and with them the order and any gap."]}, "run_times": {"this_property": ["r²SCAN+U relaxation in a fixed cell, 7 runs (28 atoms, 96 k-points, spin-polarised): from 53 s (2 steps) to 2.2 min (4 steps) on 16 vCPUs (AMD EPYC), summing to 12 min.", "r²SCAN+U single point with band energies, 3 runs (28 atoms, 96 k-points, spin-polarised): from 46 s to 51 s (both of those: bands at 49 k-points) on 16 vCPUs (AMD EPYC), summing to 2.4 min.", "Together these used 3.9 vCPU-hours."]}}